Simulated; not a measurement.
{"formula": "Cs3Sb2Cl9", "space_group": "P-3m1", "property": "band gap under pressure", "method": {"name": "r²SCAN+rVV10, from cells of slightly less and more volume with the shape and atoms relaxed, at 0 K", "program": "dft", "known_error": "In our tests of r²SCAN on nine mostly stiff crystals without moments, the gap's dE/d ln V was on average 1.0 eV from the measured one and its dE/dP 7 meV per GPa, though a soft crystal's error per GPa can be many times that."}, "notes": ["The slopes leave out spin–orbit coupling, which can change them.", "The remaining notes are on the crystal's structure and ground state.", "The gap of a halide in r²SCAN+rVV10 is typically 25 to 35% too narrow, by our tests.", "With spin–orbit coupling a gap in r²SCAN+rVV10 is usually too narrow, so it needn't be nearer the real one than the gap without."], "structure": {"cell": {"a": 7.497, "c": 9.231}, "sites": [["Cs", "1a", 0, 0, 0], ["Cs", "2d", "1/3", "2/3", 0.3311], ["Sb", "2d", "1/3", "2/3", 0.8094], ["Cl", "3e", 0.5, 0, 0], ["Cl", "6i", 0.1714, 0.8286, 0.6611]], "relaxed_in": "r²SCAN+rVV10", "starting_structure": "a calculated one from the Materials Project"}, "values": {"gap_slope_with_pressure_meV_per_GPa": -99.4, "gap_slope_with_log_volume_eV": 1.55, "least_direct_gap_slope_with_log_volume_eV": 2.07, "hydrostatic_bulk_modulus_GPa": 15.6}, "ground_state": {"method": "r²SCAN+rVV10", "program": "dft", "energy_above_hull_meV_per_atom": 0, "band_gap_eV": 2.44, "band_gap_with_spin_orbit_eV": 2.18, "magnetic_order": "none"}, "notes_on_the_results": {"notes": ["With 2% less and more volume (steps of 0.02 in ln V), and the shape and atoms relaxed, the pressure changes by +0.33 and −0.29 GPa, which is a bulk modulus of 15.6 GPa. Each 1% of volume changes a by 0.39% and c by 0.23%.", "The r²SCAN+rVV10 gap changes by −31 meV when squeezed and by +31 meV when stretched, so dE/d ln V is 1.55 eV and dE/dP is −99.4 meV per GPa.", "The least direct gap changes by −41 meV when squeezed and by +42 meV when stretched, so its dE/d ln V is 2.07 eV and its dE/dP is −133.0 meV per GPa."]}, "run_times": {"this_property": ["r²SCAN+rVV10 relaxation in a fixed cell, 5 runs (14 atoms, 100 k-points): from 7 s (1 step) to 16 s (6 steps) on 16 vCPUs (AMD EPYC), summing to 54 s.", "r²SCAN+rVV10 single point with band energies, 3 runs (14 atoms, 18 k-points, bands at 21 k-points): 16 s each on 4 vCPUs (AMD EPYC), summing to 48 s.", "Together these used 18 vCPU-minutes."]}}